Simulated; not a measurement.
{"formula": "MgCdTe2", "space_group": "I-42d", "property": "effective masses", "method": {"name": "r²SCAN+rVV10 without spin–orbit coupling or phonons, as the bare bands' conductivity masses, averaged over each edge's carriers at 300 K", "program": "The DFT code and BoltzTraP2 26.3.1", "known_error": "In our tests against HSE06 with spin–orbit coupling, r²SCAN's mean masses were 8% off for the electrons of 12 semiconductors and 13% off for the holes of nine, which were mostly too light."}, "notes": ["A carrier's mass is the harmonic mean over directions.", "The distance to the next band is the least at one k-point, among the states within 0.1 eV of the edge.", "Spin–orbit coupling on its heavy atoms can change the masses markedly.", "The remaining notes are on the crystal's structure and ground state.", "The gap in r²SCAN+rVV10 is typically 20 to 30% too narrow, by our tests.", "With spin–orbit coupling a gap in r²SCAN+rVV10 is usually too narrow, so it needn't be nearer the real one than the gap without."], "values": {"electron_mass_mₑ": 0.17, "electron_masses_by_direction_mₑ": {"in the ab plane": 0.17, "along c": 0.17}, "electron_density_of_states_mass_mₑ": 0.16, "effective_density_of_conduction_states_at_300_K_per_cm3": 1.6e+18, "conduction_bottom_at": "Γ", "distance_to_the_next_conduction_band_eV": 0.81, "hole_mass_mₑ": 0.77, "hole_masses_by_direction_mₑ": {"in the ab plane": 0.77, "along c": 0.78}, "hole_density_of_states_mass_mₑ": 2.2, "effective_density_of_valence_states_at_300_K_per_cm3": 7.9e+19, "valence_top_at": "Γ", "distance_to_the_next_valence_band_eV": 0.0}, "structure": {"cell": {"a": 6.471, "c": 12.977}, "sites": [["Mg", "4a", 0, 0, 0], ["Cd", "4b", 0, 0, 0.5], ["Te", "8d", 0.2441, 0.25, 0.125]], "relaxed_in": "r²SCAN+rVV10", "starting_structure": "a calculated one from the Materials Project"}, "ground_state": {"method": "r²SCAN+rVV10", "program": "dft", "energy_above_hull_meV_per_atom": 3, "magnetic_order": "none"}, "run_times": {"this_property": ["r²SCAN+rVV10 single point with band energies (8 atoms, 32 k-points, bands at 27 k-points): 14 s on 4 vCPUs (AMD EPYC).", "r²SCAN+rVV10 single point with band energies, 5 runs (8 atoms, 32 k-points): from 15 s (bands at 146 k-points) to 20 s (bands at 320 k-points) on 16 vCPUs (AMD EPYC), summing to 90 s.", "BoltzTraP2, band interpolation and Boltzmann transport (8 atoms, 4 bands, 657 irreducible k-points): 13 s on 4 vCPUs (AMD EPYC).", "Together these used 26 vCPU-minutes."]}}